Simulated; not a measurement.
{"formula": "PbThI6", "space_group": "P-31c", "property": "electric field gradients and quadrupole couplings", "method": {"name": "r²SCAN+rVV10", "program": "dft", "known_error": "In our tests on 74 crystals, 83 quadrupole couplings of various elements lay typically 10% from the measured ones, and within 25% four times in five, though small ones can be far off."}, "notes": ["The gradients are for atoms at rest. Vzz is the tensor's principal value of largest size. A coupling is the size of eQVzz/h, for the isotope's tabulated quadrupole moment Q (Stone, IAEA, INDC(NDS)-0833, 2021).", "Spin–orbit coupling is left out, which can move the gradients at and beside Pb, Th and I. In our tests it moved some heavy elements' by next to nothing, and Bi's in Bi₂Se₃ by over half.", "We haven't compared a gradient at Pb and Th with measurement, so the known error doesn't cover it.", "The remaining notes are on the crystal's structure and ground state.", "A real form can lie above another if it is made at high pressure or temperature. DFT can also misrank two forms, as r²SCAN puts rutile above anatase, and hcp Co above bcc.", "Without spin–orbit coupling, the gap in r²SCAN+rVV10 of a halide of Tl or Pb is typically about 10% too narrow.", "With spin–orbit coupling a gap in r²SCAN+rVV10 is usually too narrow, so it needn't be nearer the real one than the gap without."], "caution": "The crystal's structure or ground state is in some doubt; see the notes after the results.", "values": {"sites": {"Pb": {"Vzz_1e21_V_per_m2": 0.81, "asymmetry": 0.0}, "Th": {"Vzz_1e21_V_per_m2": 0.173, "asymmetry": 0.0, "isotope": "229Th", "quadrupole_coupling_size_MHz": 13.0, "highest_NQR_line_MHz": 3.9}, "I": {"Vzz_1e21_V_per_m2": 22.4, "asymmetry": 0.46, "Vzz_axis": "at 35° to its shortest bond (to Th)", "isotope": "127I", "quadrupole_coupling_size_MHz": 373, "highest_NQR_line_MHz": 108}}}, "structure": {"cell": {"a": 7.624, "c": 14.1}, "sites": [["Pb", "2b", 0, 0, 0], ["Th", "2c", "1/3", "2/3", 0.25], ["I", "12i", -0.0087, 0.3456, 0.1267]], "relaxed_in": "r²SCAN+rVV10", "starting_structure": "a calculated one from the Materials Project"}, "ground_state": {"method": "r²SCAN+rVV10", "program": "dft", "energy_above_hull_meV_per_atom": 49, "magnetic_order": "none"}, "notes_on_the_results": {"notes": ["By Löwdin's projections, I's p orbital along the axis of Vzz holds 1.62 electrons, and the two across it 1.82 each on average. These counts move charge from anions to cations, so they compare only between sites with like neighbours, and to about 0.03 electron. In our tests an imbalance of under 0.2 electron followed the gradient poorly.", "The remaining notes are on the crystal's structure and ground state.", "The crystal lies 49 meV per atom above another structure of this formula, one from our own calculations in space group P2_1/m."]}, "run_times": {"this_property": ["r²SCAN+rVV10 single point with electric field gradients (16 atoms, 75 k-points): 17 s on 16 vCPUs (AMD EPYC).", "r²SCAN+rVV10 single point (16 atoms, 75 k-points): 16 s on 16 vCPUs (AMD EPYC).", "Together these used 8.8 vCPU-minutes."]}}